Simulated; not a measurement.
{"formula": "Hg0.633Ti0.367Se", "space_group": "P1", "property": "random alloy", "of": {"alloy": "Hg1-xTixSe", "x": 0.367}, "method": {"name": "r²SCAN+rVV10 on a special quasirandom cell of 60 atoms, at 0 K and without the entropy of mixing; the gap is HSE06's without spin–orbit coupling, from that cell's highest filled level to its lowest empty one", "program": "The DFT code, and icet 4.0 for the arrangement", "known_error": "In our tests on 44 magnetic insulators of 3d metals, HSE06 missed the measured gap, mostly an edge of absorption, by 0.7 eV on average, and was usually too wide."}, "notes": ["The gap is that of one small arrangement, whose outermost levels may lie on a few atoms, so it can differ in a larger cell.", "The cell's spins were started in the ferromagnetic order that was found for TiSe. No other start was tried, so a lower state may exist, and a real alloy's spins may be disordered. The mixing energy is taken from each end member's own lowest state, which for HgSe has no moments.", "Without a U, r²SCAN's gap in a compound with moments on an open d shell can be several times too narrow, or missing.", "HSE06 can hold up the moments of an open d shell, and open a false gap in a compound that is really a metal, or make a real gap far too wide.", "r²SCAN+rVV10 can choose the wrong magnetic order for an end member, or give one to a crystal that really has none.", "Spin–orbit coupling is left out, which may narrow the gap."], "caution": "Some of these results are doubtful; see the notes after them.", "values": {"band_gap_eV": 0.72, "mixing_energy_meV_per_atom": -111.9, "interaction_parameter_eV_per_shared_site": -0.964, "formation_energy_eV_per_atom": -0.561, "net_spin_moment_μB_per_atom": 0.07, "mean_sizes_of_spin_moments_in_atomic_spheres_μB": {"Ti": 0.31}, "density_g_per_cm3": 7.06, "volume_Å3_per_atom": 26.28, "volume_above_vegards_law_percent": -4.4, "mean_lengths_of_the_given_structures_bonds_Å": {"Hg–Se": 3.39, "Ti–Se": 2.49}}, "structure": {"cell": {"a": 4.212, "b": 4.212, "c": 4.212, "alpha": 60, "beta": 60, "gamma": 60}, "sites": [[{"Hg": 0.633, "Ti": 0.367}, "1a", 0, 0, 0], ["Se", "1a", 0, 0.1667, 0.25]], "relaxed_in": "r²SCAN+rVV10", "starting_structure": "one between the relaxed HgSe and TiSe, both begun in the structure of HgSe, which is a measured one from the Crystallography Open Database"}, "ground_state": {"method": "r²SCAN+rVV10", "program": "dft", "energy_above_hull_meV_per_atom": 224}, "notes_on_the_results": {"notes": ["The cell didn't keep the structure that is given, since its atoms moved up to 3.6 Å from their sites and it was strained by 6%, so its values are those of a distorted form.", "By a learned potential, TiSe would distort in this structure and gain 238 meV per atom. Its energy and volume leave that out, while the alloy's cell was free to distort, so the mixing energy may be too low, and the departure from Vegard's law may be the distortion's.", "Among measured and predicted phases the hull is of TiSe2 (P-3m1), HgSe (P3_221) and Hg, and lies 336 meV per atom below the end members in this structure, from which the mixing energy is taken.", "The distances are means over each shared site's nearest atom in the structure that is given, and leave out any bond that the cell has formed since.", "The structure is the supercell's average, in HgSe's symmetry, and the atoms lie up to 3.56 Å from its sites. A learned potential took the relaxation's first steps, and DFT finished it.", "The formation energy is relative to solid Hg, ω-Ti (lower in r²SCAN+rVV10 than its usual form) and trigonal Se.", "The HgSe on the hull lies 24 meV per atom below its usual form, which is in space group F-43m (COD 9000047)."]}, "run_times": {"this_property": ["The learned potential PET-MAD, first guess at the structure, which DFT may not use, 2 runs (2 atoms): 10 to 11 s each on 4 vCPUs.", "r²SCAN+rVV10 single point, 4 runs (2 atoms): from 5 s (6×6×6 k-mesh, spin-polarised) to 7 s (1,024 k-points, spin-polarised, light settings) on 4 vCPUs (AMD EPYC), summing to 22 s.", "r²SCAN+rVV10 relaxation, 2 runs (2 atoms): 11 s (12×12×12 k-mesh, 5 steps) and 12 s (15×15×15 k-mesh, 3 steps) on 4 vCPUs (AMD EPYC).", "r²SCAN+rVV10 single point with band energies, 3 runs (2 atoms, 9×9×9 k-mesh): from 5 s (bands at 2 k-points) to 9 s (bands at 413 k-points) on 4 vCPUs (AMD EPYC), summing to 21 s.", "r²SCAN+rVV10 single point with density of states (2 atoms, 13×13×13 k-mesh): 7 s on 4 vCPUs (AMD EPYC).", "r²SCAN+rVV10+SOC single point with density of states (2 atoms, 13×13×13 k-mesh): 27 s on 4 vCPUs (AMD EPYC).", "r²SCAN+rVV10+SOC single point with band energies (2 atoms, 13×13×13 k-mesh, bands at 7 k-points): 14 s on 4 vCPUs (AMD EPYC).", "r²SCAN+rVV10 single point, 22 runs: from 3 s (2 atoms, 10×10×10 k-mesh, light settings) to 17 s (4 atoms, 432 k-points, spin-polarised, light settings) on 4 vCPUs, summing to 2.6 min.", "r²SCAN+rVV10 single point, 4 runs (spin-polarised): from 9 s (8 atoms, 432 k-points) to 9.8 min (60 atoms, 64 k-points) on 16 vCPUs (Intel Xeon), summing to 10 min.", "r²SCAN+rVV10 relaxation, 4 runs (spin-polarised): from 8 s (2 atoms, 9×9×9 k-mesh, 2 steps) to 24 s (2 atoms, 2,000 k-points, 6 steps) on 4 vCPUs (Intel Xeon), summing to 61 s.", "r²SCAN+rVV10 relaxation, 8 runs (spin-polarised): from 5 s (2 atoms, 16×16×16 k-mesh, 2 steps) to 18 min (60 atoms, 3×3×3 k-mesh, 7 steps) on 16 vCPUs, summing to 37 min.", "r²SCAN+rVV10 single point with band energies, 2 runs (2 atoms, 16×16×16 k-mesh, spin-polarised): 16 s (bands at 10 k-points) and 19 s (bands at 145 k-points) on 4 vCPUs (Intel Xeon).", "r²SCAN+rVV10 single point with band energies, 3 runs (60 atoms, 64 k-points, spin-polarised): from 10 min (bands at 15 k-points) to 30 min (bands at 45 k-points) on 16 vCPUs (Intel Xeon), summing to 62 min.", "The learned potential PET-OMat, relaxations of the shaken end members, with the choice of their supercell (60 atoms): 1.8 min on 4 vCPUs (AMD EPYC).", "icet and the learned potential PET-OMat, search for a special quasirandom structure, and its relaxation to start DFT from (60 atoms): 94 s on 4 vCPUs (AMD EPYC).", "r²SCAN+rVV10 relaxation, unconverged, 6 runs (60 atoms, 3×3×3 k-mesh, spin-polarised): from 16 min (6 steps) to 26 min (7 steps) on 16 vCPUs (Intel Xeon), summing to 1.9 h.", "HSE06 single point with band energies, 2 runs (60 atoms, 8 k-points, bands at 3 k-points, spin-polarised): 25 to 27 min each on 32 vCPUs (Intel Xeon).", "PBEsol+U single point, 8 runs (60 atoms, 4 k-points, spin-polarised): 61 s to 2.4 min each on 16 vCPUs (Intel Xeon), summing to 12 min.", "PBEsol+U search for the lowest filling of the orbitals (60 atoms, 4 k-points, spin-polarised, light settings): 15 min on 32 vCPUs (Intel Xeon).", "Together these used 100 vCPU-hours.", "Of these, the runs added for a random alloy's supercell (methods run: a learned potential, r²SCAN+rVV10, HSE06, PBEsol+U) used 100 vCPU-hours.", "A calculation may also rest on runs that weren't added for it.", "Its runs, timed or not, include those on its pure end members."]}}